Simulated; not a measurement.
{"formula": "SrIn2Cl4", "space_group": "C2/m", "property": "orbital make-up of the electronic states", "method": {"name": "r²SCAN+rVV10, with Löwdin's projections of the states", "program": "our DFT code", "known_error": "In our tests on 61 crystals, our DFT code and VASP agreed within 0.05 eV on a centre and 1 point on a share nine times in ten, but another choice of orbitals often changes a share by 10 to 60% of itself, and typically moves a centre by 0.1 eV, or by 0.3 for an early metal's d and 0.7 for a metal's p."}, "notes": ["Our DFT code projects the states on free atoms' orbitals, made orthogonal by Löwdin's method, and our own script averages over energy, so counts and shares are approximate.", "A shell's centre is the mean energy of the middle 80% of its filled states, over all its element's atoms, and its marks are the means around their 10% and 90% points. Its count includes its share of the bonds, so a formally empty shell has one too.", "Energies are from the valence-band top, and states are counted down to −17 eV. A shell may have gaps between its marks, so its centre is a mean and needn't be a level. Weight in a distant band can pull a mark far out, and the centre too.", "The shares of the highest filled and the lowest empty state are means over any states that are degenerate with them. Those within 0.3 eV can differ, since a flatter band nearby can outweigh that state.", "The rest of the states lies in shells that aren't named, such as most elements' outer s, or in no orbital, as between the atoms. Most metals' empty p shells aren't projected on, so their neighbours' counts and shares take in part of that weight.", "The empty d shell of Sr is projected on for the shares, and not for the counts.", "The d shell of Sr is wide enough to take in part of the neighbours' states, so its weight in the filled states can be too high.", "These states are calculated without spin–orbit coupling, which would split In 5p.", "The remaining notes are on the crystal's structure and ground state.", "The gap of a halide in r²SCAN+rVV10 is typically 25 to 35% too narrow, by our tests."], "structure": {"cell": {"a": 14.768, "b": 4.236, "c": 8.093, "beta": 117.23}, "sites": [["Sr", "2a", 0, 0, 0], ["In", "4i", 0.1348, 0, 0.5772], ["Cl", "4i", 0.2087, 0, 0.2839], ["Cl", "4i", 0.4699, 0, 0.2112]], "relaxed_in": "r²SCAN+rVV10", "starting_structure": "a calculated one from the Alexandria database"}, "values": {"filled_shells": {"In 5s": {"electrons_per_atom": 1.9, "centre_eV": -2.2, "lower_mark_eV": -4.7, "upper_mark_eV": -0.2}, "In 5p": {"electrons_per_atom": 0.8, "centre_eV": null, "lower_mark_eV": null, "upper_mark_eV": -1.6}, "Cl 3p": {"electrons_per_atom": 5.6, "centre_eV": -2.74, "lower_mark_eV": -4.0, "upper_mark_eV": -1.7}}, "shares_within_0.3_eV_of_the_valence_band_top_percent": {"In 5s": 61, "Cl 3p": 35, "In 5p": 1, "Sr 4d": 1, "the rest": 2}, "shares_within_0.3_eV_of_the_conduction_band_bottom_percent": {"In 5p": 73, "Sr 4d": 5, "Cl 3p": 4, "In 5s": 1, "the rest": 18}, "shares_of_the_highest_filled_state_percent": {"In 5s": 59, "Cl 3p": 38, "In 5p": 1, "the rest": 1}, "shares_of_the_lowest_empty_state_percent": {"In 5p": 72, "Sr 4d": 7, "Cl 3p": 2, "In 5s": 1, "the rest": 19}}, "ground_state": {"method": "r²SCAN+rVV10", "program": "our DFT code", "energy_above_hull_meV_per_atom": 83, "magnetic_order": "none"}, "notes_on_the_results": {"notes": ["Part of In 5p lies far down, among the s bands, which pull its lower mark down to −15.0 eV, and can pull its centre too, which comes out at −4.91 eV, so neither is given as a value.", "The remaining notes are on the crystal's structure and ground state.", "The crystal's relaxation began in space group P-1 with 7 atoms in the primitive cell, and ended within 0.03 Å of the higher symmetry of space group C2/m."]}, "run_times": {"this_property": ["Our DFT code, r²SCAN+rVV10 single point with density of states, 2 runs (7 atoms, 96 k-points, 1,008-point k-mesh for the density of states): 44 to 62 s each on 16 vCPUs (Intel Xeon).", "Of these, the runs added for the analysis of the shells (methods run: r²SCAN+rVV10) used 12 vCPU-minutes.", "Of these, the runs added for the analysis of the band edges (methods run: r²SCAN+rVV10) used 17 vCPU-minutes.", "A calculation may also rest on runs that weren't added for it."]}}